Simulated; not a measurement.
{"formula": "TaSn2", "space_group": "I4/mcm", "property": "plasma frequency and Fermi velocity", "method": {"name": "r²SCAN", "program": "The DFT code and BoltzTraP2 26.3.1", "known_error": "In our tests on 28 metals, its plasma frequencies missed the measured ones by 13% in the median and were mostly too high, most of all in the magnets Fe and FeSn, at 1.7 and 2.6 times the measured."}, "notes": ["BoltzTraP2 interpolated the bands from 405 irreducible k-points. The sums over the Fermi surface are at 300 K, without spin–orbit coupling. The plasma frequency is Drude's, unscreened. All electrons are taken to have one mean free path λ, which isn't calculated. Correlations that make electrons heavier are left out.", "The remaining notes are on the crystal's structure and ground state.", "r²SCAN puts grey tin, the reference for Sn, about 0.1 eV per atom too far below white tin, the metal (against the real difference in Mehl et al., arXiv:2010.07168). So a metal's formation energy can be about 0.1 eV too high for each Sn atom, as our fit to measured intermetallics also finds, with a wide scatter. That changes its energy above the hull only where elemental Sn is a competing phase."], "structure": {"cell": {"a": 6.942, "c": 5.551}, "sites": [["Ta", "4a", 0, 0, 0.25], ["Sn", "8h", 0.159, 0.659, 0]], "relaxed_in": "r²SCAN", "starting_structure": "a calculated one from the Alexandria database"}, "values": {"plasma_frequency_eV": 5.18, "rms_fermi_velocity_1e5_m_per_s": 6.11, "resistivity_times_mean_free_path_1e-16_ohm_m2": 12.3, "lowest_plasma_frequency_eV": 4.96, "highest_plasma_frequency_eV": 5.58, "resistivity_times_mean_free_path_along_best_axis_1e-16_ohm_m2": 11.3, "resistivity_times_mean_free_path_along_worst_axis_1e-16_ohm_m2": 12.9}, "ground_state": {"method": "r²SCAN", "program": "dft", "energy_above_hull_meV_per_atom": 81, "magnetic_order": "none"}, "notes_on_the_results": {"notes": ["The plasma frequency is 4.96 eV in the ab plane and 5.58 along c, with a root mean square of 5.18. On their own k-mesh, these sums have 0.61 states per eV and atom at the Fermi level.", "The resistivity times λ is 12.9 × 10⁻¹⁶ Ω m² in the ab plane and 11.3 along c, with a harmonic mean of 12.3.", "The remaining notes are on the crystal's structure and ground state.", "Another structure of this formula, a measured one (COD 1527604) in space group Fddd, lies 34 meV per atom below the crystal."]}, "run_times": {"this_property": ["r²SCAN single point with band energies, 2 runs (6 atoms, 7×7×7 k-mesh): 10 s (bands at 75 k-points) and 12 s (bands at 150 k-points) on 4 vCPUs (AMD EPYC).", "r²SCAN single point with band energies, 3 runs (6 atoms, 7×7×7 k-mesh): from 8 s (bands at 405 k-points) to 9 s (bands at 320 k-points) on 16 vCPUs (AMD EPYC), summing to 26 s.", "BoltzTraP2, band interpolation and Boltzmann transport, 3 runs (6 atoms): from 7 s (5 bands, 75 irreducible k-points) to 8 s (5 bands, 405 irreducible k-points) on 4 vCPUs (AMD EPYC), summing to 23 s.", "Together these used 9.9 vCPU-minutes."]}}